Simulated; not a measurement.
{"formula": "GdTe", "space_group": "Fm-3m", "property": "magnetic ground state among collinear orders", "method": {"name": "r²SCAN+rVV10", "program": "dft", "known_error": "On compounds whose moments are Gd's in our tests, it told rightly whether a magnet has a net moment or is an antiferromagnet in 74 of 88, and gave a net moment to 14 of the 68 antiferromagnets. Its competing phases and elements may have used one too. Put on one zero, their energies agreed within 0.13 meV per atom in nine of ten, but about one magnetic run in fifty ended in another state."}, "notes": ["The moments are spins alone, and a site's is that within a sphere whose radius is about 0.4 of its atom's shortest bond.", "The values with spin–orbit coupling rest on a further run, with no atom moved and the spins started along c. All the others leave it out.", "A real form can lie above another if it is made at high pressure or temperature. DFT can also misrank two forms, as r²SCAN puts rutile above anatase, and hcp Co above bcc."], "caution": "Some of these results are doubtful; see the notes after them.", "values": {"magnetic_order": "antiferromagnetic", "kind_of_order_is_decided_in_this_method": true, "net_moment_μB_per_formula_unit": 0.0, "site_moments_μB": {"Gd": [7.15, -7.15]}, "with_spin_orbit": {"sizes_of_spin_moments_μB": {"Gd": 7.12}}, "without_it_on_the_same_k_points": {"sizes_of_spin_moments_μB": {"Gd": 7.15}}, "list_of_orders": [{"order": "the ground state's order (spins opposed in half of the Gd–Gd pairs at 4.38 Å and all at 6.19 Å)", "energy_meV_per_magnetic_atom": -54}, {"order": "spins opposed in 2/3 of the Gd–Gd pairs at 4.38 Å and 1/3 at 6.19 Å", "energy_meV_per_magnetic_atom": -35}, {"order": "spins opposed in 2/3 of the Gd–Gd pairs at 4.38 Å and none at 6.19 Å", "energy_meV_per_magnetic_atom": -14.1}, {"order": "parallel spins", "energy_meV_per_magnetic_atom": 0}]}, "structure": {"cell": {"a": 6.193}, "sites": [["Gd", "4a", 0, 0, 0], ["Te", "4b", 0.5, 0.5, 0.5]], "relaxed_in": "r²SCAN+rVV10", "starting_structure": "a calculated one from the Materials Project"}, "ground_state": {"method": "r²SCAN+rVV10", "program": "dft", "energy_above_hull_meV_per_atom": 40}, "notes_on_the_results": {"notes": ["By their coarse meshes of k-points, the list's energies can be several meV off.", "The crystal lies 40 meV per atom above another structure of this formula, one from the Materials Project in space group P-6m2.", "Spins are opposed in half of the Gd–Gd pairs at 4.38 Å and in all at 6.19 Å. The spins form alternating (111) layers, 3.6 Å apart. The pairs that Te bridges at over 140° are Gd–Te–Gd at 6.19 Å (180°), all opposed.", "This is the lowest state found from four collinear starts. The list's distances and energies, per Gd, are from rougher runs with fewer k-points, on the structure relaxed from parallel spins. With the two compared states relaxed and with the full k-points, this state lies 55 meV per Gd below parallel spins.", "In its magnetic order, a distortion strains the crystal by up to 0.3%, which is averaged out in the structure that is given.", "r²SCAN+rVV10 can choose the wrong magnetic order in a metal."]}}